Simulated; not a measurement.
{"title": "A matched pair for the selective deposition of Ru: RuO₄, with benzotriazole as the inhibitor, on Cu(111) and on SiOCH", "precursor": "RuO₄ [ruthenium tetroxide]", "inhibitor": "benzotriazole", "co-reactant": "H₂ [hydrogen]", "series": ["Selective deposition: RuO₄ [ruthenium tetroxide], after each inhibitor, on two surfaces. The first is bare Cu(111), and the second is methylated amorphous SiO₂ (a model of SiOCH), with 2.8 Si–CH₃ and 1.4 OH per nm²"], "method": "Plane-wave PAW DFT, on periodic slabs. Learned potentials quenched any glass and proposed the poses and paths, and r²SCAN+rVV10 refined the lowest, so it gives the structures, bond lengths and charges. The other functionals' energies are single points on those structures, with hybrids only where the slab has a gap. A lower pose or path may exist, and only a few sorts of first reaction were searched. On a layer those were up to three sorts at what is left of the surface, and one attack on the inhibitor.", "known_errors": "Such calculations failed our test of whether they predict a measured selectivity. A kinetic rule, which we fixed beforehand, turned their energies into a call of growth on one surface, on the other, or with no selectivity. It was right for 22 of 50 published cases (44%), where always saying “no selectivity” is right for 25. Of the 25 selective cases it got 6 and had 3 backwards, and it called 9 of the other 25 selective. Where all the functionals agreed it was right for 19 of 38. On 24 further cases it got 11, as does that same guess. This tests the slabs, the energies and that rule together, and says nothing of any one energy's accuracy. The simpler comparisons of rates that are given here weren't tested themselves, and neither they nor the methods' agreement should be read as a forecast of whether or where a film grows. Each surface is one small, ideal patch, which is taken to stay as it is. A rate is that of the most reactive site that was found, however scarce, so a face with few such sites can seem as reactive as one with many. Steps, grain boundaries, dirt, later reactions, the precursor's decomposition in the gas and the growth of nuclei are left out, so a ratio of first steps' rates isn't a film's selectivity. This method's transition states missed our check against measurements: r²SCAN+rVV10 put 18 of 19, mostly of small molecules on silicon and metals, lower against the gas than experiments do, and was off by 0.38 eV on average (76% of their mean size, or 3.7 decades in a rate at 250 °C), and rev-vdW-DF2 by 0.30 eV (59%). A second check judged r²SCAN+rVV10's mean errors by pass marks that we fixed beforehand. Its measurements are mostly of small molecules, and its desorptions mostly of weakly bound ones, near 200 K. The 55 free-energy barriers to desorption from metals were 22% off, mostly too high, which passes, but is no better than guessing one value for all (rev-vdW-DF2 was 30% off, mostly too low, and misses). Without Au and Ag r²SCAN+rVV10's error is 32%, which would miss. The 31 on bare oxides and graphite were 18% off, which passes (rev-vdW-DF2 was 29% off, and misses). The 20 prefactors of desorption were 1.5 decades off, mostly too high, which only just passes, but is no better than guessing one value for all. The 16 free-energy barriers to a first reaction on metals were 26% off, mostly too low, which misses (rev-vdW-DF2 was 26% off, mostly too low, and misses). The 14 free-energy barriers to a layer's decomposition on metals were 51% off, mostly too high, which misses, and is no better than guessing one value for all (rev-vdW-DF2 was 50% off, and misses). The worst was four times too high, in a perfect layer that left its fragments no free site, and 3 more layers gave no value. The 10 chances that a precursor reacts at a collision were 4.2 decades off, too high in 8, which misses, and is no better than guessing one value for all (rev-vdW-DF2 was 4.0 decades off, too high in 8, and misses). About half of those references are our estimates from the dose that saturates a face, whereas the calculation is for its best site. The 12 chances that H₂ or CH₄ reacts at a collision with a metal were 1.6 decades off, too high in 12, which passes (rev-vdW-DF2 was 1.0 decades off, too high in 10, and passes). The 43 full layers' densities were 27% off, which misses. On metals the outcome was right for 42 of 43 molecules that react on heating, and 18 of 27 that leave whole, which misses. Another 5 of its slowest cases hadn't ended. No rate was checked for a precursor of Mo, Ru or Hf, on a native oxide, or for any precursor on a layer. The SiOCH slab may not be in its lowest form. ", "definitions": "Energies are electronic ones, in eV, with no zero-point term. A binding energy, a top and a reaction energy count from the surface and the molecule apart, and are negative where they lie lower. A reaction's top is its highest saddle, or what stands in for one, and its products may lie higher still. Its barrier is that top above the whole molecule's bound state, as it's given. No barrier was searched between that state and the gas or a path's start, so the desorption barrier is taken as the binding's size. A reaction's values are those of the site where its path was followed, and its product may lie lower at another. A table of the fastest reaction's rates takes each method's own fastest at each temperature. But on a layer each reaction's way in from the gas was followed too, and gives the top where it's the harder step. A layer's loss counts from the intact layer, with any co-reactant apart. It's that of one of the better-held molecules, so a weaker one may go sooner, and the last ones later. A method that has no value for it is given r²SCAN+rVV10's in the fates. Those and the uptakes are a freshly dosed layer's, before any co-reactant. A star marks what is bound to the surface, and ·H a molecule or ligand that has taken up a hydrogen.", "rates": {"about": "Rates are by transition-state theory, from each named method's energies on r²SCAN+rVV10's structures, with a value for each temperature. The spread is the range of the methods' logarithms. rev-vdW-DF2 and optB88-vdW are close kin, so their agreement shows little. Gases are ideal, with their translation, rigid rotation, symmetry number and spin. Calculated vibrations are r²SCAN+rVV10's harmonic ones, of the whole molecule and of the surface's light atoms that it engages. A small imaginary one counts as real, and any under 50 cm⁻¹ is raised to that. Vibrations from the clean face are r²SCAN+rVV10's harmonic ones for the same sort of state without the inhibitor, so they leave out any entropy that crowding takes. Estimated vibrations come from a rule of ours, which turns a gas's rigid motions into soft vibrations and is fitted to calculated ones, so their prefactors are only typical ones. On 919 calculated states, most of them outside that fit, it misses the free energy's thermal part by 12% on average (about 13-fold in a rate at 280 °C), and by far more with bulky ligands, so it's shifted to match a like calculated state where there is one. Every site is taken to cover 0.2 nm², to match the calculated one, to ignore its neighbours and to trap each molecule that strikes it while it's empty. Desorption follows from that by detailed balance. “At once” marks a constant over kT/h, about 10¹³ s⁻¹, where this theory fails and no spread is given. A reaction's rate is how fast an unreacted site is converted for good, if that were its only reaction. A product can fall back until its by-product leaves, or until a further step uses it up, which is assumed to take a second. Only the time that a site spends unreacted is counted, unless a reaction's note says otherwise, so a rate can exceed that step's. A layer's group that leaves as a molecule counts as lost only once it's in the gas. An H atom that splits off an arriving molecule on a metal is assumed not to return. The rate includes the wait for a molecule, so it can't exceed the collisions, and methods that all reach that limit may still differ on the barrier. Tunnelling, other conformers and a weakly bound molecule's free gliding are left out, so the spread isn't the whole error. These are single steps on an ideal face, and not rates of growth.", "celsius": [150, 250, 350], "pressures_Pa": {"precursor": 10, "inhibitor": 100, "co-reactant": 100}}, "surfaces": {"Cu(111)": {"is": "bare Cu(111)", "work_function_eV": {"r²SCAN+rVV10": 4.93}}, "SiOCH": {"is": "methylated amorphous SiO₂ (a model of SiOCH), with 2.8 Si–CH₃ and 1.4 OH per nm²", "note": "This is one patch of 1.5 nm² of one glass, whose sites differ from each other and from other patches'. It has strained small rings, and hollows about 5 Å deep. Its methyls are all on top, where a real low-k film also has them inside, and often pores.", "slab's_band_edges_from_the_vacuum_eV": {"r²SCAN+rVV10": {"highest_filled": -7.73, "lowest_empty": -1.43}, "HSE06-D3(BJ)": {"highest_filled": -8.57, "lowest_empty": -1.24}}}}, "precursor_on_the_clean_surfaces": {"Cu(111)": {"cell": "0.88 nm², 64 atoms before the gas, 4×4 k-points and 540 eV", "whole_molecule": {"held_by": "9 bonds between its O and the face's Cu and 1 bond between its Ru and the face's Cu", "shortest_distances_Å": {"its O to the face's Cu": 1.97, "its Ru to the face's Cu": 2.66}, "its_most_stretched_bond": "Ru–O, by 14%", "bader_charge_of_the_bound_molecule_e": -1.94, "binding_energy_eV": {"r²SCAN+rVV10": -3.62, "rev-vdW-DF2": -2.58, "optB88-vdW": -2.7, "spread": "1.04 eV (29%)"}, "vibrations": "calculated", "desorption": {"log10_prefactor_per_second_at_250_C": 16.9, "log10_rate_constant_per_second": {"r²SCAN+rVV10": [-25.5, -17.4, -11.9], "rev-vdW-DF2": [-13.1, -7.3, -3.5], "optB88-vdW": [-14.5, -8.4, -4.4], "spread": [12.4, 10.1, 8.4]}}}, "fastest_reaction_by_r²SCAN+rVV10_at_250_C": {"equation": "RuO₄ → RuO₃* + O*", "doubts": ["Some of these results are doubtful; see the notes after them."], "sort": "scission of its Ru–O bond", "lengths_at_its_top_Å": {"Ru–O, parting": 2.71}, "bader_charge_of_the_gas's_atoms_at_its_end_e": -2.28, "reaction_energy_eV": {"r²SCAN+rVV10": -3.31, "rev-vdW-DF2": -2.19, "optB88-vdW": -2.28, "spread": "1.12 eV (34%)"}, "vibrations": "calculated", "log10_prefactor_per_second_at_250_C": 13.0, "notes_on_the_results": {"doubts": ["By r²SCAN+rVV10 at 250 °C its product mostly falls back, so its rate rests on the assumed further step, and would be higher if that is quicker, as when its parts move apart on the metal or one of them desorbs.", "One of its bonds parts where no saddle was located, so its saddle is that of another stage.", "Its reaction energy is that of a lower form of the product, to which no way was calculated."]}}}, "SiOCH": {"cell": "1.45 nm², 109 atoms before the gas, 1×1 k-points and 540 eV", "doubts": ["Some of these results are doubtful; see the notes after them."], "whole_molecule": {"held_by": "1 hydrogen bond between its O and the face's H", "shortest_distances_Å": {"its O to the face's H": 2.04}, "bader_charge_of_the_bound_molecule_e": -0.03, "binding_energy_eV": {"r²SCAN+rVV10": -0.6, "rev-vdW-DF2": -0.48, "optB88-vdW": -0.69, "HSE06-D3(BJ)": -0.7, "ωB97M-V": -0.58, "spread": "0.22 eV (37%)"}, "vibrations": "calculated", "desorption": {"log10_prefactor_per_second_at_250_C": 15.4, "log10_rate_constant_per_second": {"r²SCAN+rVV10": [9.5, 10.7, 11.4], "rev-vdW-DF2": [11.0, 11.9, 12.5], "optB88-vdW": [8.5, 9.8, 10.7], "HSE06-D3(BJ)": [8.4, 9.8, 10.6], "ωB97M-V": [9.8, 10.9, 11.6], "spread": [2.6, 2.1, 1.9]}}}, "fastest_reaction_by_r²SCAN+rVV10_at_250_C": {"equation": "C–H* + RuO₄ → C–(RuO₄·H)*", "doubts": ["Some of these results are doubtful; see the notes after them."], "sort": "addition of the face's C–H to two of its oxo ligands", "lengths_at_its_top_Å": {"C–H, parting": 1.49, "H–O, forming": 1.12, "O–C, forming": 2.27}, "bader_charge_of_the_gas's_atoms_at_its_end_e": -1.21, "reaction_energy_eV": {"r²SCAN+rVV10": -1.36, "rev-vdW-DF2": -1.07, "optB88-vdW": -1.23, "HSE06-D3(BJ)": -2.16, "ωB97M-V": -2.54, "spread": "1.47 eV (108%)"}, "vibrations": "calculated", "log10_prefactor_per_second_at_250_C": 11.5, "notes_on_the_results": {"doubts": ["Its reaction energy is that of a lower form of the product, to which no way was calculated."]}}, "other_reactions": [{"equation": "O–H* + RuO₄ → O–RuO₃(OH)*", "r²SCAN+rVV10": {"reaction_energy_eV": 0.54}, "notes_on_the_results": {"doubts": ["At 250 °C its product mostly falls back."]}}], "notes_on_the_results": {"doubts": ["The search for poses also met a reacted state at about -1.7 eV in r²SCAN+rVV10, below the bound molecule and every product on the surface that is given. No path to it is given, so the molecule may be held more firmly than these values and rates suggest."]}}}, "inhibitor_on_the_clean_surfaces": {"Cu(111)": {"cell": "0.88 nm², 64 atoms before the gas, 4×4 k-points and 510 eV", "whole_molecule": {"held_by": "2 bonds between its N and the face's Cu", "shortest_distances_Å": {"its N to the face's Cu": 2.09}, "bader_charge_of_the_bound_molecule_e": -0.05, "binding_energy_eV": {"r²SCAN+rVV10": -1.11, "rev-vdW-DF2": -0.79, "optB88-vdW": -0.88, "spread": "0.32 eV (29%)"}, "vibrations": "calculated", "desorption": {"log10_prefactor_per_second_at_250_C": 17.4, "log10_rate_constant_per_second": {"r²SCAN+rVV10": [5.4, 7.7, 9.2], "rev-vdW-DF2": [9.1, 10.7, 11.8], "optB88-vdW": [8.2, 10.0, 11.1], "spread": [3.7, 3.0, 2.6]}}}, "fastest_reaction_by_r²SCAN+rVV10_at_250_C": {"equation": "benzotriazole → C₆H₄N₃* + H*, by N–H scission", "doubts": ["Some of these results are doubtful; see the notes after them."], "sort": "scission of its N–H bond", "lengths_at_its_top_Å": {"N–H, parting": 1.43}, "bader_charge_of_the_gas's_atoms_at_its_end_e": -0.9, "vibrations": "calculated", "log10_prefactor_per_second_at_250_C": 13.1, "notes_on_the_results": {"doubts": ["By r²SCAN+rVV10 at 250 °C its H could return within a second, so its rate holds only if that H is carried off."]}}, "other_reactions": [{"equation": "benzotriazole → C₆H₅N₃*, with its ring open", "notes_on_the_results": {"doubts": ["At 250 °C its product mostly falls back."]}}, {"equation": "benzotriazole → C₆H₄N₃* + H*, by C–H scission"}]}, "SiOCH": {"cell": "1.45 nm², 109 atoms before the gas, 1×1 k-points and 540 eV", "whole_molecule": {"held_by": "1 hydrogen bond between its N and the face's H and 1 hydrogen bond between its H and the face's O", "shortest_distances_Å": {"its N to the face's H": 1.69, "its H to the face's O": 1.96}, "bader_charge_of_the_bound_molecule_e": 0.05, "binding_energy_eV": {"r²SCAN+rVV10": -0.94, "rev-vdW-DF2": -0.9, "optB88-vdW": -1.05, "HSE06-D3(BJ)": -1.02, "ωB97M-V": -0.94, "spread": "0.15 eV (16%)"}, "vibrations": "calculated", "desorption": {"log10_prefactor_per_second_at_250_C": 17.7, "log10_rate_constant_per_second": {"r²SCAN+rVV10": [7.6, 9.6, 10.9], "rev-vdW-DF2": [8.1, 9.9, 11.2], "optB88-vdW": [6.3, 8.5, 10.0], "HSE06-D3(BJ)": [6.7, 8.8, 10.2], "ωB97M-V": [7.7, 9.6, 10.9], "spread": [1.8, 1.4, 1.2]}}}, "fastest_reaction_by_r²SCAN+rVV10_at_250_C": {"equation": "OH* + benzotriazole → C₆H₄N₃* + H₂O", "sort": "condensation of its N–H with the face's O–H group", "lengths_at_its_top_Å": {"N–H, parting": 1.44, "Si–O, parting": 1.81, "H–O, forming": 1.08, "Si–N, forming": 1.95}, "reaction_energy_with_the_by_product_in_the_gas_eV": {"r²SCAN+rVV10": 0.33, "rev-vdW-DF2": 0.31, "optB88-vdW": 0.18, "HSE06-D3(BJ)": 0.25, "ωB97M-V": 0.31, "spread": "0.15 eV (45%)"}, "desorption_barrier_of_the_by_product_eV": {"r²SCAN+rVV10": 0.31, "rev-vdW-DF2": 0.25, "optB88-vdW": 0.3, "HSE06-D3(BJ)": 0.26, "ωB97M-V": 0.28, "spread": "0.06 eV (19%)"}, "vibrations": "calculated", "log10_prefactor_per_second_at_250_C": 11.6}, "other_reactions": [{"equation": "benzotriazole → C₆H₄N₃* + H*, by N–H scission, opening one of the face's Si–O bonds", "notes_on_the_results": {"doubts": ["At 250 °C its product mostly falls back."]}}]}}, "inhibitor_layers": {"Cu(111)": {"form": "a layer of C₆H₄N₃ from benzotriazole, held by N–Cu bonds (benzotriazole → C₆H₄N₃* + ½ H₂)", "molecules_in_the_cell": 7, "molecules_per_nm2": 4.7, "height_Å": 6.9, "bonds_to_the_face": {"N–Cu": {"for_each_molecule": 2.4, "mean_Å": 2.02}}, "share_of_the_face_hidden_from_above": 0.97, "widest_opening_from_above_Å": 0.7, "widest_opening_with_one_missing_Å": 2.1, "energy_of_adding_the_first_eV": {"r²SCAN+rVV10": -1.03, "rev-vdW-DF2": -0.71, "optB88-vdW": -0.81, "spread": "0.32 eV (31%)"}}, "SiOCH": {"form": "a layer of C₆H₄N₃ from benzotriazole, held by N–Si bonds, in place of some of the face's OH (benzotriazole + OH* → C₆H₄N₃* + H₂O)", "doubts": ["Some of these results are doubtful; see the notes after them."], "molecules_in_the_cell": 1, "molecules_per_nm2": 0.7, "height_Å": 3.7, "bonds_to_the_face": {"N–Si": {"for_each_molecule": 1.0, "mean_Å": 1.77}}, "share_of_the_face_hidden_from_above": 0.22, "widest_opening_from_above_Å": 10.3, "face's_protons_left_in_the_cell": {"O–H": 1}, "energy_of_adding_the_first_eV": {"r²SCAN+rVV10": 0.33, "rev-vdW-DF2": 0.31, "optB88-vdW": 0.18, "HSE06-D3(BJ)": 0.25, "ωB97M-V": 0.31, "spread": "0.15 eV (45%)"}, "notes_on_the_results": {"doubts": ["By r²SCAN+rVV10 this form wouldn't be taken up in 100 s at 100 Pa and then stay for a second, between 100 and 300 °C, so the layer may not form.", "The layer that we call full hides 22% of the face, not counting the face's own groups, and has an opening 10.3 Å wide. Molecules in another form might fill that.", "At 200 °C, with the inhibitor at 100 Pa and what it gives off at 0.1 Pa, this layer's free energy is about 0.2 eV a cell above that of the clean face, by r²SCAN+rVV10 and a lone molecule's thermal terms. So it would fill only with more of the inhibitor, or less of that gas."]}}}, "precursor_on_a_full_layer": {"Cu(111)": {"doubts": ["Some of these results are doubtful; see the notes after them."], "whole_molecule": {"held_by": "the charge that it has traded with the surface, with no bond or hydrogen bond, going by distances", "shortest_distances_Å": {"its O to an inhibitor's H": 2.41}, "height_of_its_Ru_above_the_undisturbed_layer's_highest_heavy_atom_Å": 2.4, "bader_charge_of_the_bound_molecule_e": -0.45, "binding_energy_eV": {"r²SCAN+rVV10": -0.75, "rev-vdW-DF2": -0.62, "optB88-vdW": -0.76, "spread": "0.14 eV (19%)"}, "vibrations": "estimated", "desorption": {"log10_prefactor_per_second_at_250_C": 15.4, "log10_rate_constant_per_second": {"r²SCAN+rVV10": [7.8, 9.3, 10.3], "rev-vdW-DF2": [9.3, 10.5, 11.3], "optB88-vdW": [7.7, 9.2, 10.2], "spread": [1.6, 1.3, 1.1]}}}, "notes_on_the_results": {"doubts": ["The whole precursor binds more strongly once it has entered between the inhibitors, which is listed as a reaction.", "The bound precursor is partly or wholly an ion, with no bond to the face or the layer. Such ions repel, so this binding holds only for about one to a cell, and doesn't show that they would fill the sites. No hybrid checked that transfer of charge, which semilocal functionals tend to overstate."]}}, "SiOCH": "It wasn't calculated, since this layer isn't shown to stay at any of these temperatures, by any of the methods."}, "precursor_on_a_layer_with_one_molecule_missing": {"Cu(111)": {"doubts": ["Some of these results are doubtful; see the notes after them."], "not_searched": ["No further reaction was searched, since in the learned potential the precursor reacts freely with the face itself."], "whole_molecule": {"held_by": "the charge that it has traded with the surface, with no bond or hydrogen bond, going by distances", "shortest_distances_Å": {"its O to an inhibitor's H": 2.44}, "height_of_its_Ru_above_the_undisturbed_layer's_highest_heavy_atom_Å": 1.4, "bader_charge_of_the_bound_molecule_e": -0.43, "binding_energy_eV": {"r²SCAN+rVV10": -0.77, "rev-vdW-DF2": -0.53, "optB88-vdW": -0.67, "spread": "0.24 eV (31%)"}, "vibrations": "estimated", "desorption": {"log10_prefactor_per_second_at_250_C": 15.4, "log10_rate_constant_per_second": {"r²SCAN+rVV10": [7.5, 9.0, 10.0], "rev-vdW-DF2": [10.4, 11.4, 12.0], "optB88-vdW": [8.7, 10.0, 10.9], "spread": [2.9, 2.4, 2.0]}}}, "notes_on_the_results": {"doubts": ["The whole precursor binds more strongly once it has entered between the inhibitors, which is listed as a reaction.", "The bound precursor is partly or wholly an ion, with no bond to the face or the layer. Such ions repel, so this binding holds only for about one to a cell, and doesn't show that they would fill the sites. No hybrid checked that transfer of charge, which semilocal functionals tend to overstate."]}}, "SiOCH": "It wasn't calculated, since this layer isn't shown to stay at any of these temperatures, by any of the methods."}, "comparison": {"about": "These are calculated steps on ideal slabs, and no forecast of whether or where a film grows, even where the methods agree. A rule that we built on such steps called 22 of 50 published cases of selective deposition rightly (44%), where always saying “no selectivity” gets 25. What follows comes from the same states as the rates above. The precursor's uptake is how often an empty site gains it for at least a second. Where the bound molecule stays that long, every collision is assumed to count, less any that a calculated saddle before that state turns back. Otherwise it's the collisions times the chance of its likeliest reaction that leaves its central atom there. It has a range where a product can fall back or carry that atom off, or where the whole molecule, if it ignored its neighbours, would fill most sites but leaves within a second, as the further step that uses that state up takes a second or no time. Where r²SCAN+rVV10 has a by-product leave within that second, its calculated exit is the further step, and gives no range. By our own criterion the inhibitor stays where a lone molecule takes the layer's form within 100 s at 100 Pa, and then can't return to the gas within a second. A form that loses an H to a metal, or an acidic one to a bare metallic nitride's N or a metal's adsorbed O (whose hop to the metal is assumed), stays instead unless it's over 0.2 eV uphill in free energy, with that H adsorbed or gone as H₂ at 0.1 Pa, and always where we lack the H's energy. The layer is then taken to be complete, unless heat removes one of its molecules, or takes one over the top of a scission on a metal (other than a β hydrogen's), within a second, which may only thin it, and the precursor then has no rate. Nor has it where a form that wouldn't last crosses such a top, or loses one of two fragments other than H, sooner than it returns to the gas. Otherwise, where no form stays the surface is taken to be clean, though a few molecules may still break there, and where only another form does, whose layer wasn't calculated, the precursor has no rate. A layer is full by our own cut-off on what a further molecule gains, and a missing molecule's site is as it was before the inhibitor came. Further bonds, cross-links and reactions of a molecule's leftover ligands are left out, and only a few sorts of loss were searched. A form that has given off a by-product is assumed not to return, though on a hydroxylated oxide it might, by taking a neighbouring OH's proton.", "the_inhibitor's_fate": {"Cu(111)": {"note": "These leave out its decomposition, which has no calculated rate.", "r²SCAN+rVV10": ["stays unless it decomposes", "stays unless it decomposes", "stays unless it decomposes"], "rev-vdW-DF2": ["stays unless it decomposes", "stays unless it decomposes", "stays unless it decomposes"], "optB88-vdW": ["stays unless it decomposes", "stays unless it decomposes", "stays unless it decomposes"]}, "SiOCH": {"r²SCAN+rVV10": ["reacts too slowly to stay", "reacts too slowly to stay", "reacts too slowly to stay"], "rev-vdW-DF2": ["reacts too slowly to stay", "reacts too slowly to stay", "reacts too slowly to stay"], "optB88-vdW": ["reacts too slowly to stay", "reacts too slowly to stay", "reacts too slowly to stay"], "HSE06-D3(BJ)": ["reacts too slowly to stay", "reacts too slowly to stay", "reacts too slowly to stay"], "ωB97M-V": ["reacts too slowly to stay", "reacts too slowly to stay", "reacts too slowly to stay"]}}, "log10_of_the_precursor's_uptake_on_Cu(111)_over_that_on_SiOCH": {"without the inhibitor": {"r²SCAN+rVV10": [13.2, 11.5, 10.2], "rev-vdW-DF2": [13.8, 11.9, 10.6], "optB88-vdW": [12.0, 10.5, 9.5], "spread": [1.8, 1.4, 1.1]}}, "at_250_C": {"the inhibitor": "By r²SCAN+rVV10, on Cu(111) the inhibitor stays unless it decomposes, and on SiOCH it reacts too slowly to stay. On Cu(111) the layer's form lasts only if the H that it loses is carried off. On Cu(111) no rate is given for the layer's loss by heat or H₂.", "without the inhibitor": "By r²SCAN+rVV10, on Cu(111) the precursor binds by 3.6 eV and stays, and is assumed to be taken up at every collision, which is an upper limit, as any barrier on its way in is left out. On SiOCH the precursor is taken up by reacting (C–H* + RuO₄ → C–(RuO₄·H)*), at about 10^-7 s⁻¹. On SiOCH a reaction whose path wasn't found could be faster. Its calculated uptake is at least tenfold faster on Cu(111) by all 3 methods."}}, "run_times": {"about": "Measured hours of all the calculations that this pair draws on, most of which other records share. A card is a GPU.", "programs": ["dft", "dft", "PET-MAD-S 1.6.0", "dft-python", "simple-dftd3 1.7"], "r²SCAN+rVV10": {"core_hours": 1467.94}, "rev-vdW-DF2": {"core_hours": 268.49}, "optB88-vdW": {"core_hours": 261.41}, "HSE06-D3(BJ)": {"core_hours": 0.27, "card_hours": 0.11}, "ωB97M-V": {"core_hours": 0.95, "card_hours": 0.24}, "searches, and other runs": {"core_hours": 426.87, "card_hours": 0.24}}}